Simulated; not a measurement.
{"formula": "Rb2RuO4", "space_group": "Pnma", "property": "infrared spectrum", "method": {"name": "r²SCAN, from the harmonic vibrations at Γ and the Born charges, with those charges from Berry phases, and with the electronic permittivity in HSE06", "program": "dft", "known_error": "In our tests of r²SCAN on 200 measured infrared and Raman lines of 41 crystals, half of the frequencies were within 1.6% and nine in ten within 7%, soft ones worst, but no intensity was compared with a measurement; none of those tests was on a magnet."}, "notes": ["In our tests HSE06's electronic permittivity was 5% below the measured one in MnO, and 7 to 25% below PBEsol+U's in four oxides.", "By symmetry, the optical modes are 13Ag + 8B1g + 13B2g + 8B3g, seen in Raman spectra alone; 12B1u + 7B2u + 12B3u, seen in infrared spectra alone; and 8Au, seen in neither.", "Only a few kinds of bond are examined in naming a mode's motion, so it may also stretch others.", "The magnetic order has less symmetry than the atoms, and the modes are averaged over its domains, so any splitting that it causes is left out.", "The lines are at their harmonic, transverse frequencies, and a negative one is imaginary. Stability away from Γ wasn't calculated. Intensities are areas, averaged over directions and for a mole of the formula as it's written. A relative one has the largest as 100, and is null where symmetry forbids the line. Brackets give the direction of the field that is absorbed. Only the main shares of the kinetic energy are given.", "The remaining notes are on the crystal's structure and ground state.", "r²SCAN can choose the wrong magnetic order, or give one to a crystal that really has none."], "caution": "Some of these results are doubtful; see the notes after them.", "values": {"infrared_active_lines": 31, "strongest_line_cm-1": 791, "its_intensity_km_per_mol": 607, "total_intensity_km_per_mol": 2354, "highest_polar_longitudinal_frequency_cm-1": 859, "lines": [{"frequency_cm-1": -16, "symmetry": "Au", "relative_intensity": null, "raman_active": false, "kinetic_energy": "O 51%, Rb 36%"}, {"frequency_cm-1": 33, "symmetry": "Ag", "relative_intensity": null, "raman_active": true, "kinetic_energy": "Rb 53%, O 32%"}, {"frequency_cm-1": 34, "symmetry": "B1g", "relative_intensity": null, "raman_active": true, "kinetic_energy": "Rb 42%, Ru 34%, O 24%"}, {"frequency_cm-1": 41, "symmetry": "B3g", "relative_intensity": null, "raman_active": true, "kinetic_energy": "Rb 64%, O 27%"}, {"frequency_cm-1": 41, "symmetry": "B1u (∥ c)", "relative_intensity": 0, "raman_active": false, "kinetic_energy": "Rb 53%, Ru 30%, O 17%"}, {"frequency_cm-1": 42, "symmetry": "B2u (∥ b)", "relative_intensity": 5, "raman_active": false, "kinetic_energy": "O 77%, Rb 20%", "motion": "turns RuO₄ groups"}, {"frequency_cm-1": 45, "symmetry": "B2g", "relative_intensity": null, "raman_active": true, "kinetic_energy": "Rb 78%"}, {"frequency_cm-1": 49, "symmetry": "Au", "relative_intensity": null, "raman_active": false, "kinetic_energy": "Rb 58%, O 30%"}, {"frequency_cm-1": 51, "symmetry": "B3u (∥ a)", "relative_intensity": 0, "raman_active": false, "kinetic_energy": "Rb 93%"}, {"frequency_cm-1": 56, "symmetry": "Ag", "relative_intensity": null, "raman_active": true, "kinetic_energy": "Rb 46%, Ru 38%, O 16%"}, {"frequency_cm-1": 57, "symmetry": "B3g", "relative_intensity": null, "raman_active": true, "kinetic_energy": "O 73%, Rb 27%", "motion": "turns RuO₄ groups"}, {"frequency_cm-1": 58, "symmetry": "B1g", "relative_intensity": null, "raman_active": true, "kinetic_energy": "Rb 86%"}, {"frequency_cm-1": 61, "symmetry": "B3g", "relative_intensity": null, "raman_active": true, "kinetic_energy": "Rb 39%, O 38%, Ru 23%"}, {"frequency_cm-1": 61, "symmetry": "Ag", "relative_intensity": null, "raman_active": true, "kinetic_energy": "Rb 82%, O 18%"}, {"frequency_cm-1": 63, "symmetry": "B2g", "relative_intensity": null, "raman_active": true, "kinetic_energy": "Rb 50%, Ru 37%"}, {"frequency_cm-1": 65, "symmetry": "B1u (∥ c)", "relative_intensity": 3, "raman_active": false, "kinetic_energy": "Rb 77%"}, {"frequency_cm-1": 70, "symmetry": "B2u (∥ b)", "relative_intensity": 1, "raman_active": false, "kinetic_energy": "Rb 67%, O 29%"}, {"frequency_cm-1": 74, "symmetry": "B2g", "relative_intensity": null, "raman_active": true, "kinetic_energy": "Rb 65%, Ru 24%"}, {"frequency_cm-1": 77, "symmetry": "Au", "relative_intensity": null, "raman_active": false, "kinetic_energy": "Rb 58%, O 23%, Ru 19%"}, {"frequency_cm-1": 77, "symmetry": "Ag", "relative_intensity": null, "raman_active": true, "kinetic_energy": "Rb 91%"}, {"frequency_cm-1": 79, "symmetry": "B3u (∥ a)", "relative_intensity": 0, "raman_active": false, "kinetic_energy": "Rb 59%, Ru 23%, O 19%"}, {"frequency_cm-1": 79, "symmetry": "B1g", "relative_intensity": null, "raman_active": true, "kinetic_energy": "O 73%, Rb 27%", "motion": "turns RuO₄ groups"}, {"frequency_cm-1": 81, "symmetry": "B2u (∥ b)", "relative_intensity": 5, "raman_active": false, "kinetic_energy": "O 72%, Rb 22%", "motion": "turns RuO₄ groups"}, {"frequency_cm-1": 84, "symmetry": "B3g", "relative_intensity": null, "raman_active": true, "kinetic_energy": "Rb 43%, Ru 29%, O 28%"}, {"frequency_cm-1": 86, "symmetry": "B3u (∥ a)", "relative_intensity": 0, "raman_active": false, "kinetic_energy": "Rb 90%"}, {"frequency_cm-1": 88, "symmetry": "Ag", "relative_intensity": null, "raman_active": true, "kinetic_energy": "Ru 38%, Rb 33%, O 29%", "motion": "shifts RuO₄ groups"}, {"frequency_cm-1": 90, "symmetry": "B1u (∥ c)", "relative_intensity": 1, "raman_active": false, "kinetic_energy": "O 85%", "motion": "turns RuO₄ groups"}, {"frequency_cm-1": 91, "symmetry": "B2g", "relative_intensity": null, "raman_active": true, "kinetic_energy": "O 53%, Rb 37%"}, {"frequency_cm-1": 92, "symmetry": "Au", "relative_intensity": null, "raman_active": false, "kinetic_energy": "O 76%, Rb 24%", "motion": "turns RuO₄ groups"}, {"frequency_cm-1": 94, "symmetry": "B1g", "relative_intensity": null, "raman_active": true, "kinetic_energy": "O 43%, Rb 30%, Ru 27%"}, {"frequency_cm-1": 99, "symmetry": "B3u (∥ a)", "relative_intensity": 0, "raman_active": false, "kinetic_energy": "Rb 43%, O 35%, Ru 22%"}, {"frequency_cm-1": 101, "symmetry": "Au", "relative_intensity": null, "raman_active": false, "kinetic_energy": "O 65%, Rb 23%", "motion": "turns RuO₄ groups"}, {"frequency_cm-1": 102, "symmetry": "B1u (∥ c)", "relative_intensity": 8, "raman_active": false, "kinetic_energy": "Rb 61%, O 21%, Ru 18%"}, {"frequency_cm-1": 102, "symmetry": "B2g", "relative_intensity": null, "raman_active": true, "kinetic_energy": "Rb 61%, O 28%"}, {"frequency_cm-1": 102, "symmetry": "B3u (∥ a)", "relative_intensity": 3, "raman_active": false, "kinetic_energy": "O 59%, Ru 22%, Rb 19%"}, {"frequency_cm-1": 105, "symmetry": "B2u (∥ b)", "relative_intensity": 6, "raman_active": false, "kinetic_energy": "O 50%, Rb 39%"}, {"frequency_cm-1": 108, "symmetry": "Ag", "relative_intensity": null, "raman_active": true, "kinetic_energy": "Rb 49%, O 47%"}, {"frequency_cm-1": 109, "symmetry": "B1u (∥ c)", "relative_intensity": 0, "raman_active": false, "kinetic_energy": "Rb 94%"}, {"frequency_cm-1": 111, "symmetry": "B2g", "relative_intensity": null, "raman_active": true, "kinetic_energy": "Rb 59%, Ru 25%, O 16%"}, {"frequency_cm-1": 113, "symmetry": "B3g", "relative_intensity": null, "raman_active": true, "kinetic_energy": "O 73%, Rb 27%", "motion": "turns RuO₄ groups"}, {"frequency_cm-1": 114, "symmetry": "B1g", "relative_intensity": null, "raman_active": true, "kinetic_energy": "O 87%", "motion": "turns RuO₄ groups"}, {"frequency_cm-1": 118, "symmetry": "Ag", "relative_intensity": null, "raman_active": true, "kinetic_energy": "Rb 44%, O 31%, Ru 26%"}, {"frequency_cm-1": 118, "symmetry": "B1u (∥ c)", "relative_intensity": 2, "raman_active": false, "kinetic_energy": "Rb 49%, O 27%, Ru 24%"}, {"frequency_cm-1": 121, "symmetry": "B3u (∥ a)", "relative_intensity": 11, "raman_active": false, "kinetic_energy": "Rb 42%, O 29%, Ru 29%"}, {"frequency_cm-1": 122, "symmetry": "B2g", "relative_intensity": null, "raman_active": true, "kinetic_energy": "Rb 46%, O 37%, Ru 17%"}, {"frequency_cm-1": 210, "symmetry": "Au", "relative_intensity": null, "raman_active": false, "kinetic_energy": "O 74%, Ru 26%", "motion": "bends RuO₄ groups"}, {"frequency_cm-1": 211, "symmetry": "B2u (∥ b)", "relative_intensity": 15, "raman_active": false, "kinetic_energy": "O 71%, Ru 28%", "motion": "bends RuO₄ groups"}, {"frequency_cm-1": 216, "symmetry": "B1u (∥ c)", "relative_intensity": 14, "raman_active": false, "kinetic_energy": "O 72%, Ru 27%", "motion": "bends RuO₄ groups"}, {"frequency_cm-1": 226, "symmetry": "B1g", "relative_intensity": null, "raman_active": true, "kinetic_energy": "O 79%, Ru 18%", "motion": "bends RuO₄ groups"}, {"frequency_cm-1": 228, "symmetry": "B3g", "relative_intensity": null, "raman_active": true, "kinetic_energy": "O 80%, Ru 19%", "motion": "bends RuO₄ groups"}, {"frequency_cm-1": 230, "symmetry": "Ag", "relative_intensity": null, "raman_active": true, "kinetic_energy": "O 77%, Ru 22%", "motion": "bends RuO₄ groups"}, {"frequency_cm-1": 235, "symmetry": "B3u (∥ a)", "relative_intensity": 7, "raman_active": false, "kinetic_energy": "O 81%, Ru 17%", "motion": "bends RuO₄ groups"}, {"frequency_cm-1": 237, "symmetry": "B2g", "relative_intensity": null, "raman_active": true, "kinetic_energy": "O 78%, Ru 20%", "motion": "bends RuO₄ groups"}, {"frequency_cm-1": 246, "symmetry": "B1u (∥ c)", "relative_intensity": 0, "raman_active": false, "kinetic_energy": "O 81%, Ru 19%", "motion": "bends RuO₄ groups"}, {"frequency_cm-1": 252, "symmetry": "B3u (∥ a)", "relative_intensity": 10, "raman_active": false, "kinetic_energy": "O 82%, Ru 17%", "motion": "bends RuO₄ groups"}, {"frequency_cm-1": 252, "symmetry": "B2u (∥ b)", "relative_intensity": 0, "raman_active": false, "kinetic_energy": "O 98%", "motion": "bends RuO₄ groups"}, {"frequency_cm-1": 253, "symmetry": "Ag", "relative_intensity": null, "raman_active": true, "kinetic_energy": "O 98%", "motion": "bends RuO₄ groups"}, {"frequency_cm-1": 253, "symmetry": "Au", "relative_intensity": null, "raman_active": false, "kinetic_energy": "O 97%", "motion": "bends RuO₄ groups"}, {"frequency_cm-1": 261, "symmetry": "B3u (∥ a)", "relative_intensity": 5, "raman_active": false, "kinetic_energy": "O 95%", "motion": "bends RuO₄ groups"}, {"frequency_cm-1": 262, "symmetry": "B2g", "relative_intensity": null, "raman_active": true, "kinetic_energy": "O 99%", "motion": "bends RuO₄ groups"}, {"frequency_cm-1": 266, "symmetry": "Ag", "relative_intensity": null, "raman_active": true, "kinetic_energy": "O 82%, Ru 17%", "motion": "bends RuO₄ groups"}, {"frequency_cm-1": 266, "symmetry": "B1g", "relative_intensity": null, "raman_active": true, "kinetic_energy": "O 95%", "motion": "bends RuO₄ groups"}, {"frequency_cm-1": 268, "symmetry": "B3g", "relative_intensity": null, "raman_active": true, "kinetic_energy": "O 96%", "motion": "bends RuO₄ groups"}, {"frequency_cm-1": 277, "symmetry": "B2g", "relative_intensity": null, "raman_active": true, "kinetic_energy": "O 84%", "motion": "bends RuO₄ groups"}, {"frequency_cm-1": 280, "symmetry": "B1u (∥ c)", "relative_intensity": 0, "raman_active": false, "kinetic_energy": "O 95%", "motion": "bends RuO₄ groups"}, {"frequency_cm-1": 763, "symmetry": "Ag", "relative_intensity": null, "raman_active": true, "kinetic_energy": "O 85%, Ru 15%", "motion": "stretches Ru–O antisymmetrically"}, {"frequency_cm-1": 771, "symmetry": "B1u (∥ c)", "relative_intensity": 81, "raman_active": false, "kinetic_energy": "O 85%", "motion": "stretches Ru–O antisymmetrically"}, {"frequency_cm-1": 774, "symmetry": "B2g", "relative_intensity": null, "raman_active": true, "kinetic_energy": "O 85%, Ru 15%", "motion": "stretches Ru–O antisymmetrically"}, {"frequency_cm-1": 776, "symmetry": "Au", "relative_intensity": null, "raman_active": false, "kinetic_energy": "O 85%, Ru 15%", "motion": "stretches Ru–O antisymmetrically"}, {"frequency_cm-1": 777, "symmetry": "B3g", "relative_intensity": null, "raman_active": true, "kinetic_energy": "O 84%, Ru 16%", "motion": "stretches Ru–O antisymmetrically"}, {"frequency_cm-1": 777, "symmetry": "B2u (∥ b)", "relative_intensity": 99, "raman_active": false, "kinetic_energy": "O 84%, Ru 16%", "motion": "stretches Ru–O antisymmetrically"}, {"frequency_cm-1": 778, "symmetry": "B1g", "relative_intensity": null, "raman_active": true, "kinetic_energy": "O 84%, Ru 16%", "motion": "stretches Ru–O antisymmetrically"}, {"frequency_cm-1": 791, "symmetry": "B3u (∥ a)", "relative_intensity": 100, "raman_active": false, "kinetic_energy": "O 84%, Ru 16%", "motion": "stretches Ru–O antisymmetrically"}, {"frequency_cm-1": 800, "symmetry": "Ag", "relative_intensity": null, "raman_active": true, "kinetic_energy": "O 83%, Ru 17%", "motion": "stretches Ru–O antisymmetrically"}, {"frequency_cm-1": 807, "symmetry": "B1u (∥ c)", "relative_intensity": 3, "raman_active": false, "kinetic_energy": "O 85%, Ru 15%", "motion": "stretches Ru–O antisymmetrically"}, {"frequency_cm-1": 814, "symmetry": "B2g", "relative_intensity": null, "raman_active": true, "kinetic_energy": "O 83%, Ru 17%", "motion": "stretches Ru–O antisymmetrically"}, {"frequency_cm-1": 815, "symmetry": "B3u (∥ a)", "relative_intensity": 3, "raman_active": false, "kinetic_energy": "O 86%", "motion": "stretches Ru–O antisymmetrically"}, {"frequency_cm-1": 851, "symmetry": "B2g", "relative_intensity": null, "raman_active": true, "kinetic_energy": "O 100%", "motion": "stretches Ru–O symmetrically"}, {"frequency_cm-1": 852, "symmetry": "B1u (∥ c)", "relative_intensity": 0, "raman_active": false, "kinetic_energy": "O 99%", "motion": "stretches Ru–O symmetrically"}, {"frequency_cm-1": 853, "symmetry": "B3u (∥ a)", "relative_intensity": 3, "raman_active": false, "kinetic_energy": "O 99%", "motion": "stretches Ru–O symmetrically"}, {"frequency_cm-1": 853, "symmetry": "Ag", "relative_intensity": null, "raman_active": true, "kinetic_energy": "O 100%", "motion": "stretches Ru–O symmetrically"}]}, "structure": {"cell": {"a": 8.098, "b": 6.219, "c": 11.041}, "sites": [["Rb", "4c", 0.007, 0.25, 0.2045], ["Rb", "4c", 0.342, 0.25, 0.9203], ["Ru", "4c", 0.2811, 0.25, 0.5778], ["O", "4c", 0.1956, 0.25, 0.4291], ["O", "4c", 0.4984, 0.25, 0.5758], ["O", "8d", 0.2024, 0.0182, 0.6513]], "relaxed_in": "r²SCAN", "starting_structure": "a calculated one from the Materials Project"}, "ground_state": {"method": "r²SCAN", "program": "dft", "energy_above_hull_meV_per_atom": 0, "magnetic_order": "antiferromagnetic"}, "notes_on_the_results": {"notes": ["Those differ slightly, which adds to the error of any difference between the runs, and can by itself fail a check.", "The second strongest line, at 777 cm⁻¹, is 99% as strong as the strongest, so a small error could make them change places.", "The Born charges, as means over directions and each element's atoms, are 1.31 for Rb, 3.14 for Ru and −1.44 for O. A line's dipole needn't follow from the mean Born charges, since their principal values run from −2.66 to −0.78 for O.", "The lowest vibration at Γ, at 16i cm⁻¹, is too near zero to tell whether the crystal would distort.", "The remaining notes are on the crystal's structure and ground state.", "Learned potentials relaxed some other structures of this formula and put them higher, and DFT didn't calculate them, so one may still be lower.", "Without a U, the gap in r²SCAN of a compound with moments on an open d shell can be several times too narrow.", "The ground state leaves out spin–orbit coupling, which is strong on Ru, and can change or remove the moments, and with them the order and any gap."]}, "run_times": {"this_property": ["r²SCAN finite-difference Γ-point phonons with their ground state (56 atoms, 24 k-points, spin-polarised): 37 min on 16 vCPUs (AMD EPYC).", "r²SCAN single point with Berry-phase polarisation, 43 runs (56 atoms, 60 k-points, spin-polarised): 61 s to 3.7 min each on 16 vCPUs (AMD EPYC), summing to 2.1 h.", "HSE06 single point (56 atoms, 12 k-points, spin-polarised): 2.9 min on 16 vCPUs (AMD EPYC).", "HSE06 DFPT permittivity and Born charges with their ground state (56 atoms, 12 k-points, further k-points of its own for the field's response, spin-polarised): 37 min on 32 vCPUs (AMD EPYC).", "r²SCAN finite-difference Γ-point phonons with their ground state (56 atoms, 72 k-points, spin-polarised): 12 h on 16 vCPUs (AMD EPYC).", "Together these used 252 vCPU-hours."]}}